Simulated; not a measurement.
{"formula": "CoMnN2", "space_group": "R3m", "property": "relaxed structure and formation energy", "method": {"name": "r²SCAN", "program": "dft", "known_error": "On magnetic metals in our tests, it missed measured formation enthalpies by 0.08 eV per atom and volumes by 2% on average. Its competing phases and elements may have used any of our builds. Put on one zero, their energies agreed within 0.13 meV per atom in nine of ten, but about one magnetic run in fifty ended in another state."}, "notes": ["A learned potential took the relaxation's first steps, and DFT finished it. No distortion of lower symmetry was looked for, except any that an order of spins or orbitals brings, so the crystal may be unstable against one.", "The hull is built from a list of measured and predicted phases of these elements, in the same method. Most of those were relaxed by a learned potential and then loosely by DFT, which in a few left the potential's cell as it was.", "In our tests the cohesive energies of 22 transition metals missed by 0.4 eV per atom on average, and a compound carries its elements' errors in proportion.", "The states at the Fermi level are averaged over about 0.1 eV.", "A label such as N1 counts that element's sites, in the structure's order.", "The relaxed crystal is itself among the listed phases, one from the Materials Project.", "r²SCAN can give a metal moments that are too large, or that the real one lacks, and can choose the wrong order.", "r²SCAN puts the magnetic metals Cr, Fe and Co too low in energy beside many of their compounds, so this crystal's energy above the hull may be too high."], "values": {"formation_energy_eV_per_atom": -0.194, "energy_above_hull_meV_per_atom": 103, "cohesive_energy_eV_per_atom": 4.58, "band_gap_eV": 0.0, "states_at_fermi_level_per_eV_per_atom": 0.31, "unenhanced_sommerfeld_coefficient_mJ_per_K2_per_mol_of_atoms": 0.72, "density_g_per_cm3": 5.75, "volume_Å3_per_atom": 10.25, "magnetic_order": "ferrimagnetic", "kind_of_order_is_decided_in_this_method": true, "net_moment_μB_per_formula_unit": 0.0, "dimensions_of_bonding": 3, "is_polar": true, "nearest_neighbours_Å": {"Mn–N": 1.75, "Co–N": 1.89}, "neighbours": {"Co": "4 N (1 at 1.89 and 3 at 1.90 Å) [CoN₄ tetrahedron]", "Mn": "4 N (1 at 1.75 and 3 at 1.91 Å) [MnN₄ tetrahedron]", "N1": "1 Mn at 1.75 Å and 3 Co at 1.90 Å", "N2": "1 Co at 1.89 Å and 3 Mn at 1.91 Å"}, "shortest_distances_of_other_pairs_Å": {"Co–Mn": 2.95, "Co–Co": 3.12, "Mn–Mn": 3.12}, "lowest_mixture_of_other_formulas": [{"formula": "MnN", "space_group": "Fm-3m", "share_of_atoms": 0.5, "formation_energy_eV_per_atom": -0.587, "structure_is_from": "the Materials Project"}, {"formula": "N2", "space_group": "Pa-3", "share_of_atoms": 0.25, "formation_energy_eV_per_atom": -0.016, "structure_is_from": "the Materials Project"}, {"formula": "Co", "share_of_atoms": 0.25}], "energy_above_that_mixture_meV_per_atom": 103}, "structure": {"cell": {"a": 3.12, "c": 14.593}, "sites": [["Co", "3a", 0, 0, 0], ["Mn", "3a", 0, 0, 0.4936], ["N", "3a", 0, 0, 0.3738], ["N", "3a", 0, 0, 0.8704]], "relaxed_in": "r²SCAN", "before_relaxation": {"source": "a calculated one from the Materials Project", "space_group": "R3m", "cell": {"a": 2.995, "c": 14.586}, "sites": [["Co", "3a", 0, 0, 0], ["Mn", "3a", 0, 0, 0.4957], ["N", "3a", 0, 0, 0.3755], ["N", "3a", 0, 0, 0.8705]]}}, "notes_on_the_results": {"notes": ["Through its 4 N, Co shares corners with 6 Co (Co–N–Co 111°) and 6 Mn. Through its 4 N, Mn shares corners with 6 Co and 6 Mn (Mn–N–Mn 110°).", "The formation energy is relative to ferromagnetic fcc Co (lower in r²SCAN than its usual form), antiferromagnetic δ-Mn (lower in r²SCAN than its usual form) and N₂ molecules.", "Another structure of this formula, one from our own calculations in space group I-42d, lies 51 meV per atom below the crystal. That structure has a formation energy of −0.246 eV per atom and 10.3 Å³ per atom, and is listed with 8 atoms in its primitive cell. On its own mesh of k-points, that structure's gap is zero in r²SCAN (a full calculation may find another magnetic order, and a gap that differs by about 1 eV)."]}, "run_times": {"relaxation_and_ground_state": ["r²SCAN single point (4 atoms, 256 k-points, spin-polarised): 52 s on 4 vCPUs (Intel Xeon Platinum 8175M).", "r²SCAN relaxation (4 atoms, 1,323 k-points, spin-polarised, 9 steps): 14 s on 4 vCPUs (AMD EPYC 9R45).", "r²SCAN relaxation (4 atoms, 5,324 k-points, spin-polarised, 5 steps): 4 s on one H100 GPU.", "r²SCAN single point, 14 runs (light settings): from 9 s (4 atoms, 1,323 k-points) to 25 s (8 atoms, 675 k-points, spin-polarised) on 4 vCPUs (Intel Xeon), summing to 3.8 min.", "r²SCAN single point, 9 runs (spin-polarised): from 11 s (8 atoms, 686 k-points, light settings) to 50 s (16 atoms, 400 k-points, light settings) on 16 vCPUs (Intel Xeon), summing to 3.5 min.", "r²SCAN relaxation, 4 runs (spin-polarised): from 12 s (8 atoms, 432 k-points, 7 steps) to 4.0 min (16 atoms, 216 k-points, 17 steps) on 16 vCPUs (Intel Xeon), summing to 5.0 min.", "r²SCAN single point with band energies, 2 runs (4 atoms, 5,324 k-points, spin-polarised): 28 s (bands at 522 k-points) and 36 s (bands at 26 k-points) on 4 vCPUs.", "r²SCAN single point with band energies (4 atoms, 5,324 k-points, bands at 15 k-points, spin-polarised): 8 s on 16 vCPUs (AMD EPYC 9R45).", "Together these used 2.7 vCPU-hours and 4 s of an H100."]}}